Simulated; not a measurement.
{"formula": "MnPd14Zn", "space_group": "Amm2", "property": "magnetic ground state among collinear orders", "method": {"name": "r²SCAN", "program": "dft", "known_error": "On metals of V to Ni other than oxides and halides in our tests, it told rightly whether a magnet has a net moment or is an antiferromagnet in 82 of 96, made strong magnets' net moments 14% too large on average, and gave moments to 13 of 22 that have no magnetic order. Its competing phases and elements may have used any of our builds. Put on one zero, their energies agreed within 0.13 meV per atom in nine of ten, but about one magnetic run in fifty ended in another state."}, "notes": ["The moments are spins alone, and a site's is that within a sphere whose radius is about 0.4 of its atom's shortest bond.", "A label such as Pd1 counts that element's sites, in the structure's order.", "Moments that are too large can reverse the polarisation's sign, as they do in iron.", "In our tests r²SCAN made most magnetic metals' net moments too large, a few by over half. A weak moment can be several times too large, and even a large one may not be real."], "caution": "Some of these results are doubtful; see the notes after them.", "structure": {"cell": {"a": 9.013, "b": 5.563, "c": 9.478}, "sites": [["Mn", "2a", 0, 0, 0], ["Pd", "2b", 0.5, 0, 0.1604], ["Pd", "2b", 0.5, 0, 0.6602], ["Pd", "4c", 0.2476, 0, 0.3302], ["Pd", "4c", 0.2488, 0, 0.8303], ["Pd", "4d", 0, 0.25, 0.2527], ["Pd", "4e", 0.5, 0.2499, 0.4112], ["Pd", "8f", 0.242, 0.249, 0.5781], ["Zn", "2a", 0, 0, 0.501]], "relaxed_in": "r²SCAN", "starting_structure": "a calculated one from the Alexandria database"}, "values": {"magnetic_order": "ferromagnetic", "kind_of_order_is_decided_in_this_method": true, "net_moment_μB_per_formula_unit": 8.25, "magnetisation_T": 0.4, "site_moments_μB": {"Mn": 4.17, "Pd1": 0.34, "Pd2": 0.28, "Pd3": 0.3, "Pd4": 0.29, "Pd5": 0.26, "Pd6": 0.38, "Pd7": 0.27}, "spin_polarisation_at_fermi_level_percent": -64, "list_of_orders": [{"order": "parallel spins", "energy_meV_per_magnetic_atom": 0}, {"order": "spins opposed in all of the Mn–Mn pairs at 5.49 Å, none at 5.56 Å and all at 9.01 Å", "energy_meV_per_magnetic_atom": 6.6}, {"order": "spins opposed in half of the Mn–Mn pairs at 5.49 Å, all at 5.56 Å and all at 9.01 Å", "energy_meV_per_magnetic_atom": 13.1}, {"order": "spins opposed in half of the Mn–Mn pairs at 5.49 Å, none at 5.56 Å and all at 9.01 Å", "energy_meV_per_magnetic_atom": 18.0}]}, "ground_state": {"method": "r²SCAN", "program": "dft", "energy_above_hull_meV_per_atom": 34}, "notes_on_the_results": {"notes": ["By their coarse meshes of k-points, the list's energies can be several meV off.", "The polarisation is averaged over about 0.1 eV, and is negative since it favours the minority spin.", "This is the lowest state found from eight collinear starts. The list's distances and energies, per Mn, are from rougher runs with fewer k-points, on the structure relaxed from parallel spins. With the two compared states relaxed and with the full k-points, the best other state lies 5.2 meV per Mn higher. The list leaves out further states, from +25 up."]}}